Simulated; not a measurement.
{"formula": "NaNpN2", "space_group": "C2/m", "property": "altermagnetism and spin splitting", "method": {"name": "r²SCAN", "program": "dft", "known_error": "Its classing of a given order agreed with a second analysis for all 137 antiferromagnets in our tests, so it is as sure as the calculated order and structure."}, "notes": ["These values belong to the calculated collinear order, which may well not be the real one, and another order would have others.", "In the calculated order, spins are opposed in all of the Np–Np pairs at 3.45 Å and in none at 3.67 Å. The real crystal's pattern can be another.", "The values leave out spin–orbit coupling.", "The remaining notes are on the crystal's structure and ground state.", "A partly filled 5f shell has several states in r²SCAN, and a calculation can end in one that is up to 0.1 eV per atom above the lowest, with another gap and another ranking of the magnetic orders. An order of the 5f electrons can distort a crystal far more here than it really does: in our tests it strained a cubic one by 3.5%.", "The moments on neptunium are the spins alone, without the orbital moment, which opposes the spin and is usually as large or larger. The real moments on neptunium, and their order, may be quite different, or they may vanish.", "r²SCAN puts the filled 5f levels of neptunium too high and the empty ones too low, so the real gap may be much wider than r²SCAN's.", "With spin–orbit coupling a gap in r²SCAN is usually too narrow, so it needn't be nearer the real one than the gap without.", "r²SCAN can choose the wrong magnetic order, or give one to a crystal that really has none."], "caution": "The crystal's structure or ground state is in some doubt; see the notes after the results.", "values": {"is_altermagnet": false, "largest_spin_moment_within_a_sphere_μB": 1.69}, "structure": {"cell": {"a": 5.851, "b": 3.674, "c": 5.79, "beta": 103.44}, "sites": [["Na", "2a", 0, 0, 0], ["Np", "2d", 0, 0.5, 0.5], ["N", "4i", 0.2615, 0, 0.693]], "relaxed_in": "r²SCAN", "starting_structure": "a calculated one, made by putting other elements into a structure from the Materials Project or the Crystallography Open Database and relaxing it with the learned potential PET-OMat"}, "ground_state": {"method": "r²SCAN", "program": "dft", "energy_above_hull_meV_per_atom": 0, "magnetic_order": "antiferromagnetic", "kind_of_order_is_decided_in_this_method": false}, "notes_on_the_results": {"notes": ["It isn't an altermagnet, since a translation takes one spin's atoms to the other's, which makes the two spins' bands the same at every k-point. None of the orders that were searched is one.", "The remaining notes are on the crystal's structure and ground state.", "The crystal's relaxation began in space group R-3m with 4 atoms in the primitive cell, and didn't keep that symmetry.", "The magnetic order is undecided, since the lowest states are too close to rank with confidence.", "The gap depends on the order: in r²SCAN and on the same k-points, another state, with a net moment of 2.0 μB per formula unit, has a gap that is 0.44 eV narrower.", "Against the structure on which the magnetic orders were first compared, the lowest one's relaxation strains the crystal by up to 7.1% and shifts atoms by up to 0.19 Å."]}}